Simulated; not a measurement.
{"formula": "BaSrZnN2", "space_group": "I4mm", "property": "Bader charges", "method": {"name": "r²SCAN, with Bader's analysis of the density", "program": "our DFT code", "known_error": "In our tests on over 100 crystals, our DFT code's and VASP's mean charges of an element differed by 0.01 e in the median, and by about 0.3 e at most, in perchlorates, where our DFT code's match a calculation with all the electrons."}, "notes": ["A Bader charge is not an oxidation state: in a salt it's usually smaller, and in an alloy it also counts how the atoms share the space.", "Our own script averages the atoms' charges, and gives any maximum of the density on a bond between two like atoms of a non-metal or metalloid to those atoms."], "structure": {"cell": {"a": 4.03, "c": 12.841}, "sites": [["Ba", "2a", 0, 0, 0], ["Sr", "2a", 0, 0, 0.3144], ["Zn", "2a", 0, 0, 0.6547], ["N", "2a", 0, 0, 0.5131], ["N", "2a", 0, 0, 0.7963]], "relaxed_in": "r²SCAN", "starting_structure": "a calculated one from the Open Quantum Materials Database"}, "values": {"mean_charges_e": {"Ba": 1.35, "Sr": 1.49, "Zn": 0.53, "N": -1.69}, "mean_basin_volumes_Å3": {"Ba": 25.7, "Sr": 19.7, "Zn": 20.5, "N": 19.2}}, "ground_state": {"method": "r²SCAN", "program": "our DFT code", "energy_above_hull_meV_per_atom": 33, "magnetic_order": "none"}, "notes_on_the_results": {"notes": ["The remaining notes are on the crystal's structure and ground state.", "At its size, the gap in r²SCAN is typically 20 to 40% too narrow, by our tests, and can be under half the real one."]}, "run_times": {"this_property": ["Our DFT code, r²SCAN single point with Bader charges (5 atoms, 400 k-points): 9 s on 4 vCPUs (AMD EPYC)."]}}